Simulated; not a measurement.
{"material": "amorphous Nb₀.₈Ti₀.₂O₂.₀₆N₀.₂₃ on 4H-SiC", "family": "amorphous insulators on GaN and silicon carbide", "design": {"channel": "4H-SiC", "host": "Nb", "guest": "Ti", "share": 0.2, "nitrogen": 0.1}, "what": "one periodic stack of amorphous Nb₀.₈Ti₀.₂O₂.₀₆N₀.₂₃ and 4H-SiC(0001), with two interfaces", "formula": "Nb24Ti6C120H24N8O72Si120", "method": "Quenched from the melt with the learned potential PET-MAD, and partly relaxed in r²SCAN with the channel's inner planes held. The barriers use this stack's line-up, HSE06 edges for the channel, and dielectric-dependent PBE0 edges for the vibrating glass. The channel is two mirrored halves, whose backs are capped with hydrogen and face each other across a gap.", "check_against_measurements": {"summary": "Barriers for holes were compared with 18 photoemission values from three groups, mostly of simple oxides on GaN. A change of insulator within one group's values was 0.63 eV off, against 1.03 eV for predicting no change, but among the metal oxides alone it was hardly better than predicting no change. Barriers for electrons failed the same check (1.6 eV off, no better than no change), and oxynitrides, the interface's own dipole and the other properties are unchecked.", "properties": {"barrier for holes": {"bar": "missed, with an error in a change of 0.63 eV, where 0.5 was allowed and predicting no change gives 1.03", "least_change_taken_as_resolved": "0.65 eV"}}, "failed": {"barrier for electrons": "an error in a change of 1.63 eV, against a bar of 0.50 and 1.60 for predicting no change"}}, "known_limit": "Against 12 measured cases on GaN and SiC, ten of this method's conduction edges were within about 0.8 eV, as often high as low. MgO's was about 3 eV too low, and that of an oxide of Al and Ti 1.5 eV too high. So a change in the barrier for electrons between insulators was no better than predicting none.", "caveats": ["By our own rule, a cell is partly crystallised if its cations' strongest Bragg peak is over half a perfect crystal's. Glassy ones have 0.15 to 0.4 of it, and some lie between.", "The hybrid's gaps of these glasses can miss those of real films by about 2 eV either way. Silica's is 9.9 eV against a measured 8.9 (Afanas'ev and Stesmans, 2000), and MgO's barriers on GaN are 2.3 eV for holes and 0.1 for electrons, against a measured 1.2 and 2.8 (Supardan and colleagues, 2019)."], "quench_ps": 13.8, "partly_crystallised": false, "strongest_bragg_peak_of_the_cations": 0.328, "barriers_ev": {"electrons": -0.398, "holes": 1.652}, "r2scan_gap_at_one_k_point_ev": 2.012, "largest_force_left_ev_angstrom": 0.046, "structure_from_learned_potential": {"lattice_angstrom": [[9.228, 5.328, 0.0], [-9.228, 5.328, 0.0], [0.0, 0.0, 47.751]], "sites_fractional": [["Si", 0.9977, 0.4988, 0.5744], ["Si", 0.1627, 0.8347, 0.5738], ["Si", 0.9988, 0.0011, 0.5744], ["Si", 0.1601, 0.3306, 0.5744], ["Si", 0.331, 0.6671, 0.5743], ["Si", 0.329, 0.1666, 0.5732], ["Si", 0.4966, 0.499, 0.5733], ["Si", 0.6634, 0.8343, 0.5738], ["Si", 0.493, 0.9999, 0.5736], ["Si", 0.6602, 0.3356, 0.5752], ["Si", 0.8333, 0.6718, 0.5748], ["Si", 0.8311, 0.1711, 0.5753], ["C", 0.1642, 0.6673, 0.5617], ["C", 0.3285, 0.0002, 0.56], ["C", 0.1633, 0.1668, 0.5605], ["C", 0.3294, 0.4991, 0.5612], ["C", 0.4971, 0.8343, 0.5607], ["C", 0.4958, 0.3335, 0.5604], ["C", 0.6642, 0.6669, 0.561], ["C", 0.8311, 0.0022, 0.5621], ["C", 0.663, 0.1684, 0.562], ["C", 0.8307, 0.5015, 0.5622], ["C", 0.9979, 0.8351, 0.5604], ["C", 0.9967, 0.3337, 0.5604], ["Si", 0.1663, 0.6667, 0.5216], ["Si", 0.3323, 1.0, 0.5209], ["Si", 0.166, 0.1665, 0.5212], ["Si", 0.3324, 0.4996, 0.5215], ["Si", 0.4994, 0.8334, 0.5213], ["Si", 0.4993, 0.3334, 0.5211], ["Si", 0.6664, 0.6666, 0.5214], ["Si", 0.8331, 0.0007, 0.5218], ["Si", 0.6663, 0.1673, 0.5218], ["Si", 0.8328, 0.5001, 0.5219], ["Si", 0.9997, 0.8338, 0.5212], ["Si", 0.9994, 0.3332, 0.5213], ["C", 0.1667, 0.5, 0.5081], ["C", 0.3333, 0.8333, 0.5081], ["C", 0.1667, 1.0, 0.5081], ["C", 0.3333, 0.3333, 0.5081], ["C", 0.5, 0.6667, 0.5081], ["C", 0.5, 0.1667, 0.5081], ["C", 0.6667, 0.5, 0.5081], ["C", 0.8333, 0.8333, 0.5081], ["C", 0.6667, 1.0, 0.5081], ["C", 0.8333, 0.3333, 0.5081], ["C", 0.0, 0.6667, 0.5081], ["C", 0.0, 0.1667, 0.5081], ["Si", 0.1667, 0.5, 0.4684], ["Si", 0.3333, 0.8333, 0.4684], ["Si", 0.1667, 1.0, 0.4684], ["Si", 0.3333, 0.3333, 0.4684], ["Si", 0.5, 0.6667, 0.4684], ["Si", 0.5, 0.1667, 0.4684], ["Si", 0.6667, 0.5, 0.4684], ["Si", 0.8333, 0.8333, 0.4684], ["Si", 0.6667, 1.0, 0.4684], ["Si", 0.8333, 0.3333, 0.4684], ["Si", 0.0, 0.6667, 0.4684], ["Si", 0.0, 0.1667, 0.4684], ["C", 0.1667, 0.6667, 0.4552], ["C", 0.3333, 0.0, 0.4552], ["C", 0.1667, 0.1667, 0.4552], ["C", 0.3333, 0.5, 0.4552], ["C", 0.5, 0.8333, 0.4552], ["C", 0.5, 0.3333, 0.4552], ["C", 0.6667, 0.6667, 0.4552], ["C", 0.8333, 0.0, 0.4552], ["C", 0.6667, 0.1667, 0.4552], ["C", 0.8333, 0.5, 0.4552], ["C", 0.0, 0.8333, 0.4552], ["C", 0.0, 0.3333, 0.4552], ["Si", 0.1667, 0.6667, 0.4157], ["Si", 0.3333, 0.0, 0.4157], ["Si", 0.1667, 0.1667, 0.4157], ["Si", 0.3333, 0.5, 0.4157], ["Si", 0.5, 0.8333, 0.4157], ["Si", 0.5, 0.3333, 0.4157], ["Si", 0.6667, 0.6667, 0.4157], ["Si", 0.8333, 0.0, 0.4157], ["Si", 0.6667, 0.1667, 0.4157], ["Si", 0.8333, 0.5, 0.4157], ["Si", 0.0, 0.8333, 0.4157], ["Si", 0.0, 0.3333, 0.4157], ["C", 1.0, 0.5, 0.4026], ["C", 0.1667, 0.8333, 0.4026], ["C", 0.0, 0.0, 0.4026], ["C", 0.1667, 0.3333, 0.4026], ["C", 0.3333, 0.6667, 0.4026], ["C", 0.3333, 0.1667, 0.4026], ["C", 0.5, 0.5, 0.4026], ["C", 0.6667, 0.8333, 0.4026], ["C", 0.5, 1.0, 0.4026], ["C", 0.6667, 0.3333, 0.4026], ["C", 0.8333, 0.6667, 0.4026], ["C", 0.8333, 0.1667, 0.4026], ["Si", 1.0, 0.5, 0.363], ["Si", 0.1667, 0.8333, 0.363], ["Si", 0.0, 0.0, 0.363], ["Si", 0.1667, 0.3333, 0.363], ["Si", 0.3333, 0.6667, 0.363], ["Si", 0.3333, 0.1667, 0.363], ["Si", 0.5, 0.5, 0.363], ["Si", 0.6667, 0.8333, 0.363], ["Si", 0.5, 1.0, 0.363], ["Si", 0.6667, 0.3333, 0.363], ["Si", 0.8333, 0.6667, 0.363], ["Si", 0.8333, 0.1667, 0.363], ["C", 0.1667, 0.6667, 0.3498], ["C", 0.3333, 0.0, 0.3498], ["C", 0.1667, 0.1667, 0.3498], ["C", 0.3333, 0.5, 0.3498], ["C", 0.5, 0.8333, 0.3498], ["C", 0.5, 0.3333, 0.3498], ["C", 0.6667, 0.6667, 0.3498], ["C", 0.8333, 0.0, 0.3498], ["C", 0.6667, 0.1667, 0.3498], ["C", 0.8333, 0.5, 0.3498], ["C", 0.0, 0.8333, 0.3498], ["C", 0.0, 0.3333, 0.3498], ["H", 0.1667, 0.6667, 0.3274], ["H", 0.3333, 0.0, 0.3274], ["H", 0.1667, 0.1667, 0.3274], ["H", 0.3333, 0.5, 0.3274], ["H", 0.5, 0.8333, 0.3274], ["H", 0.5, 0.3333, 0.3274], ["H", 0.6667, 0.6667, 0.3274], ["H", 0.8333, 0.0, 0.3274], ["H", 0.6667, 0.1667, 0.3274], ["H", 0.8333, 0.5, 0.3274], ["H", 0.0, 0.8333, 0.3274], ["H", 0.0, 0.3333, 0.3274], ["Si", 0.0001, 0.5005, 0.9996], ["Si", 0.1685, 0.8331, 0.9997], ["Si", 0.9992, 0.0, 0.0007], ["Si", 0.1705, 0.3339, 0.9993], ["Si", 0.334, 0.67, 0.9996], ["Si", 0.3355, 0.1669, 0.9999], ["Si", 0.5018, 0.5009, 0.999], ["Si", 0.6687, 0.8362, 0.9998], ["Si", 0.5004, 0.0023, 0.0005], ["Si", 0.6699, 0.335, 0.0002], ["Si", 0.8327, 0.6689, 0.9994], ["Si", 0.8367, 0.1684, 0.9999], ["C", 0.1663, 0.6662, 0.0131], ["C", 0.3333, 0.0008, 0.0135], ["C", 0.1684, 0.167, 0.0127], ["C", 0.3357, 0.5023, 0.0121], ["C", 0.5014, 0.8356, 0.0128], ["C", 0.5022, 0.3346, 0.0128], ["C", 0.6656, 0.6673, 0.0129], ["C", 0.834, 0.0017, 0.0137], ["C", 0.6685, 0.1681, 0.013], ["C", 0.8342, 0.5021, 0.0129], ["C", 0.0014, 0.8335, 0.0127], ["C", 0.0043, 0.3354, 0.0127], ["Si", 0.1663, 0.6663, 0.0526], ["Si", 0.3331, 0.0001, 0.0528], ["Si", 0.1669, 0.1667, 0.0525], ["Si", 0.3338, 0.5006, 0.0522], ["Si", 0.5003, 0.8337, 0.0525], ["Si", 0.5006, 0.3338, 0.0525], ["Si", 0.6662, 0.6665, 0.0525], ["Si", 0.8332, 0.0003, 0.0528], ["Si", 0.667, 0.1669, 0.0527], ["Si", 0.8334, 0.5005, 0.0525], ["Si", 0.0002, 0.833, 0.0525], ["Si", 0.0011, 0.3338, 0.0524], ["C", 0.1667, 0.5, 0.0658], ["C", 0.3333, 0.8333, 0.0658], ["C", 0.1667, 1.0, 0.0658], ["C", 0.3333, 0.3333, 0.0658], ["C", 0.5, 0.6667, 0.0658], ["C", 0.5, 0.1667, 0.0658], ["C", 0.6667, 0.5, 0.0658], ["C", 0.8333, 0.8333, 0.0658], ["C", 0.6667, 1.0, 0.0658], ["C", 0.8333, 0.3333, 0.0658], ["C", 0.0, 0.6667, 0.0658], ["C", 0.0, 0.1667, 0.0658], ["Si", 0.1667, 0.5, 0.1055], ["Si", 0.3333, 0.8333, 0.1055], ["Si", 0.1667, 1.0, 0.1055], ["Si", 0.3333, 0.3333, 0.1055], ["Si", 0.5, 0.6667, 0.1055], ["Si", 0.5, 0.1667, 0.1055], ["Si", 0.6667, 0.5, 0.1055], ["Si", 0.8333, 0.8333, 0.1055], ["Si", 0.6667, 1.0, 0.1055], ["Si", 0.8333, 0.3333, 0.1055], ["Si", 0.0, 0.6667, 0.1055], ["Si", 0.0, 0.1667, 0.1055], ["C", 0.1667, 0.6667, 0.1187], ["C", 0.3333, 0.0, 0.1187], ["C", 0.1667, 0.1667, 0.1187], ["C", 0.3333, 0.5, 0.1187], ["C", 0.5, 0.8333, 0.1187], ["C", 0.5, 0.3333, 0.1187], ["C", 0.6667, 0.6667, 0.1187], ["C", 0.8333, 0.0, 0.1187], ["C", 0.6667, 0.1667, 0.1187], ["C", 0.8333, 0.5, 0.1187], ["C", 0.0, 0.8333, 0.1187], ["C", 0.0, 0.3333, 0.1187], ["Si", 0.1667, 0.6667, 0.1582], ["Si", 0.3333, 0.0, 0.1582], ["Si", 0.1667, 0.1667, 0.1582], ["Si", 0.3333, 0.5, 0.1582], ["Si", 0.5, 0.8333, 0.1582], ["Si", 0.5, 0.3333, 0.1582], ["Si", 0.6667, 0.6667, 0.1582], ["Si", 0.8333, 0.0, 0.1582], ["Si", 0.6667, 0.1667, 0.1582], ["Si", 0.8333, 0.5, 0.1582], ["Si", 0.0, 0.8333, 0.1582], ["Si", 0.0, 0.3333, 0.1582], ["C", 1.0, 0.5, 0.1713], ["C", 0.1667, 0.8333, 0.1713], ["C", 0.0, 0.0, 0.1713], ["C", 0.1667, 0.3333, 0.1713], ["C", 0.3333, 0.6667, 0.1713], ["C", 0.3333, 0.1667, 0.1713], ["C", 0.5, 0.5, 0.1713], ["C", 0.6667, 0.8333, 0.1713], ["C", 0.5, 1.0, 0.1713], ["C", 0.6667, 0.3333, 0.1713], ["C", 0.8333, 0.6667, 0.1713], ["C", 0.8333, 0.1667, 0.1713], ["Si", 1.0, 0.5, 0.2109], ["Si", 0.1667, 0.8333, 0.2109], ["Si", 0.0, 0.0, 0.2109], ["Si", 0.1667, 0.3333, 0.2109], ["Si", 0.3333, 0.6667, 0.2109], ["Si", 0.3333, 0.1667, 0.2109], ["Si", 0.5, 0.5, 0.2109], ["Si", 0.6667, 0.8333, 0.2109], ["Si", 0.5, 1.0, 0.2109], ["Si", 0.6667, 0.3333, 0.2109], ["Si", 0.8333, 0.6667, 0.2109], ["Si", 0.8333, 0.1667, 0.2109], ["C", 0.1667, 0.6667, 0.2241], ["C", 0.3333, 0.0, 0.2241], ["C", 0.1667, 0.1667, 0.2241], ["C", 0.3333, 0.5, 0.2241], ["C", 0.5, 0.8333, 0.2241], ["C", 0.5, 0.3333, 0.2241], ["C", 0.6667, 0.6667, 0.2241], ["C", 0.8333, 0.0, 0.2241], ["C", 0.6667, 0.1667, 0.2241], ["C", 0.8333, 0.5, 0.2241], ["C", 0.0, 0.8333, 0.2241], ["C", 0.0, 0.3333, 0.2241], ["H", 0.1667, 0.6667, 0.2465], ["H", 0.3333, 0.0, 0.2465], ["H", 0.1667, 0.1667, 0.2465], ["H", 0.3333, 0.5, 0.2465], ["H", 0.5, 0.8333, 0.2465], ["H", 0.5, 0.3333, 0.2465], ["H", 0.6667, 0.6667, 0.2465], ["H", 0.8333, 0.0, 0.2465], ["H", 0.6667, 0.1667, 0.2465], ["H", 0.8333, 0.5, 0.2465], ["H", 0.0, 0.8333, 0.2465], ["H", 0.0, 0.3333, 0.2465], ["O", 0.1545, 0.9894, 0.6497], ["O", 0.8006, 0.4858, 0.9168], ["O", 0.8376, 0.1923, 0.6093], ["Nb", 0.3238, 0.9834, 0.6341], ["O", 0.6553, 0.2834, 0.8186], ["Nb", 0.1308, 0.1711, 0.6358], ["O", 0.003, 0.8958, 0.9178], ["O", 0.4382, 0.371, 0.7962], ["N", 0.8475, 0.1937, 0.9644], ["O", 0.1937, 0.4616, 0.8636], ["O", 0.3188, 0.3009, 0.6525], ["O", 0.9767, 0.1685, 0.6575], ["Ti", 0.3694, 0.9568, 0.8509], ["O", 0.1975, 0.6827, 0.9131], ["O", 0.3273, 0.1663, 0.6078], ["O", 0.3418, 0.5117, 0.767], ["Ti", 0.6844, 0.5253, 0.94], ["Ti", 0.5001, 0.6677, 0.6257], ["O", 0.5685, 0.928, 0.8122], ["O", 0.8304, 0.3576, 0.6588], ["O", 0.1845, 0.83, 0.9656], ["O", 0.3707, 0.5213, 0.7019], ["N", 0.8163, 0.674, 0.9636], ["O", 0.4851, 0.8409, 0.9195], ["O", 0.6296, 0.987, 0.6772], ["O", 0.6151, 0.4698, 0.6658], ["O", 0.3945, 0.3318, 0.8519], ["O", 0.6951, 0.56, 0.7996], ["Nb", 0.8392, 0.8548, 0.9413], ["O", 0.9892, 0.3691, 0.9101], ["O", 0.4967, 0.5026, 0.6088], ["N", 0.6759, 0.519, 0.8591], ["O", 0.939, 0.6647, 0.6592], ["O", 0.5384, 0.0355, 0.8696], ["Nb", 0.5907, 0.6078, 0.6975], ["O", 0.8463, 0.6963, 0.6086], ["O", 0.4707, 0.1605, 0.6522], ["O", 0.1922, 0.3318, 0.9649], ["O", 0.685, 0.8443, 0.9659], ["O", 0.538, 0.9287, 0.7333], ["Nb", 0.4395, 0.9173, 0.697], ["O", 0.6573, 0.7729, 0.7674], ["O", 0.6492, 0.8204, 0.6082], ["O", 0.6265, 0.838, 0.8684], ["N", 0.0765, 0.1444, 0.864], ["O", 0.3437, 0.6644, 0.6087], ["Ti", 0.1725, 0.5326, 0.6968], ["O", 0.6619, 0.163, 0.9198], ["Nb", 0.5815, 0.116, 0.7956], ["O", 0.3241, 0.457, 0.9101], ["Nb", 0.5072, 0.777, 0.8363], ["O", 0.4093, 0.0645, 0.7086], ["O", 0.6763, 0.3363, 0.9649], ["O", 0.2254, 0.97, 0.8682], ["O", 0.488, 0.0075, 0.9662], ["O", 0.7164, 0.6708, 0.9143], ["O", 0.1281, 0.4706, 0.6612], ["Nb", 0.8328, 0.5033, 0.687], ["O", 0.2236, 0.1867, 0.9091], ["N", 0.1395, 0.3069, 0.6102], ["N", 0.5307, 0.1819, 0.7634], ["O", 0.7302, 0.0872, 0.7739], ["Nb", 0.7906, 0.9652, 0.6848], ["O", 0.7941, 0.9745, 0.9146], ["O", 0.983, 0.989, 0.9667], ["O", 0.3518, 0.9941, 0.9205], ["O", 0.1227, 0.3858, 0.7223], ["Nb", 0.7037, 0.9444, 0.7477], ["O", 0.4646, 0.9915, 0.6073], ["Nb", 0.964, 0.3425, 0.6368], ["O", 0.2969, 0.2228, 0.7323], ["O", 0.4977, 0.627, 0.8168], ["Nb", 0.6284, 0.9658, 0.8984], ["Nb", 0.1021, 0.5311, 0.8881], ["O", 0.1614, 0.8428, 0.6083], ["Nb", 0.8532, 0.33, 0.9413], ["N", 0.5352, 0.4794, 0.7373], ["Nb", 0.0676, 0.981, 0.8818], ["Nb", 0.5764, 0.4085, 0.8247], ["Nb", 0.5025, 0.3365, 0.6383], ["Nb", 0.2454, 0.3143, 0.874], ["O", 0.9983, 0.5349, 0.7042], ["O", 0.3995, 0.0333, 0.8157], ["O", 0.4999, 0.4873, 0.964], ["Ti", 0.3076, 0.8074, 0.9416], ["O", 0.9755, 0.5746, 0.8704], ["O", 0.3291, 0.7649, 0.8483], ["O", 0.6741, 0.3386, 0.7099], ["O", 0.8591, 0.8736, 0.6605], ["O", 0.8621, 0.056, 0.7207], ["O", 0.008, 0.0015, 0.6088], ["Nb", 0.8187, 0.6173, 0.8828], ["Nb", 0.4907, 0.15, 0.9375], ["O", 0.2964, 0.7308, 0.7062], ["O", 0.9998, 0.4858, 0.6087], ["Nb", 0.4995, 0.2521, 0.7305], ["O", 0.504, 0.3299, 0.9241], ["N", 0.6713, 0.7997, 0.7086], ["Ti", 0.9648, 0.8113, 0.6378], ["O", 0.3481, 0.1751, 0.9654], ["O", 0.9158, 0.8108, 0.8657], ["O", 0.6369, 0.3447, 0.6089], ["O", 0.3333, 0.6867, 0.9655], ["Nb", 0.5434, 0.5597, 0.7758], ["O", 0.531, 0.6665, 0.6617], ["Nb", 0.3237, 0.3357, 0.9369], ["O", 0.3454, 0.869, 0.6598], ["O", 0.7766, 0.6234, 0.7054], ["O", 0.9828, 0.4906, 0.9654], ["Nb", 0.2985, 0.399, 0.7346]]}, "structure_after_r2scan": {"lattice_angstrom": [[9.228, 5.328, 0.0], [-9.228, 5.328, 0.0], [0.0, 0.0, 47.751]], "sites_fractional": [["Si", 0.9995, 0.4977, 0.5743], ["Si", 0.1637, 0.8333, 0.5739], ["Si", 0.0003, 0.9998, 0.5742], ["Si", 0.1617, 0.3296, 0.5742], ["Si", 0.3326, 0.6661, 0.5742], ["Si", 0.3306, 0.1658, 0.5731], ["Si", 0.4979, 0.4982, 0.573], ["Si", 0.6645, 0.833, 0.5736], ["Si", 0.4944, 0.9986, 0.5733], ["Si", 0.6617, 0.3344, 0.5747], ["Si", 0.8347, 0.6705, 0.5744], ["Si", 0.8322, 0.1695, 0.5751], ["C", 0.1656, 0.6665, 0.5618], ["C", 0.3296, 0.9992, 0.5601], ["C", 0.1649, 0.1658, 0.5604], ["C", 0.3307, 0.4983, 0.5612], ["C", 0.4984, 0.8336, 0.5607], ["C", 0.497, 0.3327, 0.5603], ["C", 0.6656, 0.6661, 0.5609], ["C", 0.8324, 0.0012, 0.5622], ["C", 0.664, 0.1671, 0.562], ["C", 0.8323, 0.5004, 0.5622], ["C", 0.9993, 0.834, 0.5604], ["C", 0.9979, 0.3326, 0.5604], ["Si", 0.1665, 0.6666, 0.5216], ["Si", 0.3322, 0.9997, 0.521], ["Si", 0.1663, 0.1663, 0.5211], ["Si", 0.3325, 0.4993, 0.5214], ["Si", 0.4996, 0.8333, 0.5212], ["Si", 0.4994, 0.3332, 0.521], ["Si", 0.6667, 0.6664, 0.5213], ["Si", 0.8333, 0.0004, 0.5218], ["Si", 0.6664, 0.1669, 0.5218], ["Si", 0.8331, 0.4999, 0.5218], ["Si", 0.0001, 0.8336, 0.5212], ["Si", 0.9995, 0.333, 0.5212], ["C", 0.1667, 0.5, 0.5081], ["C", 0.3333, 0.8333, 0.5081], ["C", 0.1667, 1.0, 0.5081], ["C", 0.3333, 0.3333, 0.5081], ["C", 0.5, 0.6667, 0.5081], ["C", 0.5, 0.1667, 0.5081], ["C", 0.6667, 0.5, 0.5081], ["C", 0.8333, 0.8333, 0.5081], ["C", 0.6667, 1.0, 0.5081], ["C", 0.8333, 0.3333, 0.5081], ["C", 0.0, 0.6667, 0.5081], ["C", 0.0, 0.1667, 0.5081], ["Si", 0.1667, 0.5, 0.4684], ["Si", 0.3333, 0.8333, 0.4684], ["Si", 0.1667, 1.0, 0.4684], ["Si", 0.3333, 0.3333, 0.4684], ["Si", 0.5, 0.6667, 0.4684], ["Si", 0.5, 0.1667, 0.4684], ["Si", 0.6667, 0.5, 0.4684], ["Si", 0.8333, 0.8333, 0.4684], ["Si", 0.6667, 1.0, 0.4684], ["Si", 0.8333, 0.3333, 0.4684], ["Si", 0.0, 0.6667, 0.4684], ["Si", 0.0, 0.1667, 0.4684], ["C", 0.1667, 0.6667, 0.4552], ["C", 0.3333, 0.0, 0.4552], ["C", 0.1667, 0.1667, 0.4552], ["C", 0.3333, 0.5, 0.4552], ["C", 0.5, 0.8333, 0.4552], ["C", 0.5, 0.3333, 0.4552], ["C", 0.6667, 0.6667, 0.4552], ["C", 0.8333, 0.0, 0.4552], ["C", 0.6667, 0.1667, 0.4552], ["C", 0.8333, 0.5, 0.4552], ["C", 0.0, 0.8333, 0.4552], ["C", 0.0, 0.3333, 0.4552], ["Si", 0.1667, 0.6667, 0.4157], ["Si", 0.3333, 0.0, 0.4157], ["Si", 0.1667, 0.1667, 0.4157], ["Si", 0.3333, 0.5, 0.4157], ["Si", 0.5, 0.8333, 0.4157], ["Si", 0.5, 0.3333, 0.4157], ["Si", 0.6667, 0.6667, 0.4157], ["Si", 0.8333, 0.0, 0.4157], ["Si", 0.6667, 0.1667, 0.4157], ["Si", 0.8333, 0.5, 0.4157], ["Si", 0.0, 0.8333, 0.4157], ["Si", 0.0, 0.3333, 0.4157], ["C", 1.0, 0.5, 0.4026], ["C", 0.1667, 0.8333, 0.4026], ["C", 0.0, 0.0, 0.4026], ["C", 0.1667, 0.3333, 0.4026], ["C", 0.3333, 0.6667, 0.4026], ["C", 0.3333, 0.1667, 0.4026], ["C", 0.5, 0.5, 0.4026], ["C", 0.6667, 0.8333, 0.4026], ["C", 0.5, 1.0, 0.4026], ["C", 0.6667, 0.3333, 0.4026], ["C", 0.8333, 0.6667, 0.4026], ["C", 0.8333, 0.1667, 0.4026], ["Si", 1.0, 0.5, 0.363], ["Si", 0.1667, 0.8333, 0.363], ["Si", 0.0, 0.0, 0.363], ["Si", 0.1667, 0.3333, 0.363], ["Si", 0.3333, 0.6667, 0.363], ["Si", 0.3333, 0.1667, 0.363], ["Si", 0.5, 0.5, 0.363], ["Si", 0.6667, 0.8333, 0.363], ["Si", 0.5, 1.0, 0.363], ["Si", 0.6667, 0.3333, 0.363], ["Si", 0.8333, 0.6667, 0.363], ["Si", 0.8333, 0.1667, 0.363], ["C", 0.1667, 0.6667, 0.3498], ["C", 0.3333, 0.0, 0.3498], ["C", 0.1667, 0.1667, 0.3498], ["C", 0.3333, 0.5, 0.3498], ["C", 0.5, 0.8333, 0.3498], ["C", 0.5, 0.3333, 0.3498], ["C", 0.6667, 0.6667, 0.3498], ["C", 0.8333, 0.0, 0.3498], ["C", 0.6667, 0.1667, 0.3498], ["C", 0.8333, 0.5, 0.3498], ["C", 0.0, 0.8333, 0.3498], ["C", 0.0, 0.3333, 0.3498], ["H", 0.1667, 0.6667, 0.3274], ["H", 0.3333, 0.0, 0.3274], ["H", 0.1667, 0.1667, 0.3274], ["H", 0.3333, 0.5, 0.3274], ["H", 0.5, 0.8333, 0.3274], ["H", 0.5, 0.3333, 0.3274], ["H", 0.6667, 0.6667, 0.3274], ["H", 0.8333, 0.0, 0.3274], ["H", 0.6667, 0.1667, 0.3274], ["H", 0.8333, 0.5, 0.3274], ["H", 0.0, 0.8333, 0.3274], ["H", 0.0, 0.3333, 0.3274], ["Si", 0.0005, 0.499, 0.9998], ["Si", 0.169, 0.8316, 0.9996], ["Si", 0.9999, 0.9986, 0.0009], ["Si", 0.1708, 0.3326, 0.9996], ["Si", 0.3348, 0.6685, 0.9999], ["Si", 0.3358, 0.1654, 1.0], ["Si", 0.5021, 0.4994, 0.9991], ["Si", 0.6697, 0.8348, 0.9997], ["Si", 0.5005, 0.0006, 0.0007], ["Si", 0.6702, 0.3334, 0.0003], ["Si", 0.833, 0.6673, 0.9995], ["Si", 0.8368, 0.1667, 0.0001], ["C", 0.1668, 0.6649, 0.013], ["C", 0.3336, 0.9994, 0.0134], ["C", 0.1687, 0.1657, 0.0127], ["C", 0.3361, 0.501, 0.0121], ["C", 0.5023, 0.8345, 0.0127], ["C", 0.5024, 0.3333, 0.0127], ["C", 0.6659, 0.666, 0.0129], ["C", 0.8347, 0.0004, 0.0136], ["C", 0.6684, 0.1665, 0.013], ["C", 0.8346, 0.5007, 0.0129], ["C", 0.0021, 0.8322, 0.0127], ["C", 0.0046, 0.3341, 0.0128], ["Si", 0.1663, 0.6661, 0.0526], ["Si", 0.333, 0.9998, 0.0527], ["Si", 0.1669, 0.1663, 0.0525], ["Si", 0.3339, 0.5004, 0.0523], ["Si", 0.5006, 0.8335, 0.0525], ["Si", 0.5007, 0.3335, 0.0525], ["Si", 0.6661, 0.6662, 0.0524], ["Si", 0.8333, 0.0001, 0.0528], ["Si", 0.6668, 0.1665, 0.0527], ["Si", 0.8334, 0.5003, 0.0525], ["Si", 0.0003, 0.8327, 0.0525], ["Si", 0.0012, 0.3335, 0.0524], ["C", 0.1667, 0.5, 0.0658], ["C", 0.3333, 0.8333, 0.0658], ["C", 0.1667, 1.0, 0.0658], ["C", 0.3333, 0.3333, 0.0658], ["C", 0.5, 0.6667, 0.0658], ["C", 0.5, 0.1667, 0.0658], ["C", 0.6667, 0.5, 0.0658], ["C", 0.8333, 0.8333, 0.0658], ["C", 0.6667, 1.0, 0.0658], ["C", 0.8333, 0.3333, 0.0658], ["C", 0.0, 0.6667, 0.0658], ["C", 0.0, 0.1667, 0.0658], ["Si", 0.1667, 0.5, 0.1055], ["Si", 0.3333, 0.8333, 0.1055], ["Si", 0.1667, 1.0, 0.1055], ["Si", 0.3333, 0.3333, 0.1055], ["Si", 0.5, 0.6667, 0.1055], ["Si", 0.5, 0.1667, 0.1055], ["Si", 0.6667, 0.5, 0.1055], ["Si", 0.8333, 0.8333, 0.1055], ["Si", 0.6667, 1.0, 0.1055], ["Si", 0.8333, 0.3333, 0.1055], ["Si", 0.0, 0.6667, 0.1055], ["Si", 0.0, 0.1667, 0.1055], ["C", 0.1667, 0.6667, 0.1187], ["C", 0.3333, 0.0, 0.1187], ["C", 0.1667, 0.1667, 0.1187], ["C", 0.3333, 0.5, 0.1187], ["C", 0.5, 0.8333, 0.1187], ["C", 0.5, 0.3333, 0.1187], ["C", 0.6667, 0.6667, 0.1187], ["C", 0.8333, 0.0, 0.1187], ["C", 0.6667, 0.1667, 0.1187], ["C", 0.8333, 0.5, 0.1187], ["C", 0.0, 0.8333, 0.1187], ["C", 0.0, 0.3333, 0.1187], ["Si", 0.1667, 0.6667, 0.1582], ["Si", 0.3333, 0.0, 0.1582], ["Si", 0.1667, 0.1667, 0.1582], ["Si", 0.3333, 0.5, 0.1582], ["Si", 0.5, 0.8333, 0.1582], ["Si", 0.5, 0.3333, 0.1582], ["Si", 0.6667, 0.6667, 0.1582], ["Si", 0.8333, 0.0, 0.1582], ["Si", 0.6667, 0.1667, 0.1582], ["Si", 0.8333, 0.5, 0.1582], ["Si", 0.0, 0.8333, 0.1582], ["Si", 0.0, 0.3333, 0.1582], ["C", 1.0, 0.5, 0.1713], ["C", 0.1667, 0.8333, 0.1713], ["C", 0.0, 0.0, 0.1713], ["C", 0.1667, 0.3333, 0.1713], ["C", 0.3333, 0.6667, 0.1713], ["C", 0.3333, 0.1667, 0.1713], ["C", 0.5, 0.5, 0.1713], ["C", 0.6667, 0.8333, 0.1713], ["C", 0.5, 1.0, 0.1713], ["C", 0.6667, 0.3333, 0.1713], ["C", 0.8333, 0.6667, 0.1713], ["C", 0.8333, 0.1667, 0.1713], ["Si", 1.0, 0.5, 0.2109], ["Si", 0.1667, 0.8333, 0.2109], ["Si", 0.0, 0.0, 0.2109], ["Si", 0.1667, 0.3333, 0.2109], ["Si", 0.3333, 0.6667, 0.2109], ["Si", 0.3333, 0.1667, 0.2109], ["Si", 0.5, 0.5, 0.2109], ["Si", 0.6667, 0.8333, 0.2109], ["Si", 0.5, 1.0, 0.2109], ["Si", 0.6667, 0.3333, 0.2109], ["Si", 0.8333, 0.6667, 0.2109], ["Si", 0.8333, 0.1667, 0.2109], ["C", 0.1667, 0.6667, 0.2241], ["C", 0.3333, 0.0, 0.2241], ["C", 0.1667, 0.1667, 0.2241], ["C", 0.3333, 0.5, 0.2241], ["C", 0.5, 0.8333, 0.2241], ["C", 0.5, 0.3333, 0.2241], ["C", 0.6667, 0.6667, 0.2241], ["C", 0.8333, 0.0, 0.2241], ["C", 0.6667, 0.1667, 0.2241], ["C", 0.8333, 0.5, 0.2241], ["C", 0.0, 0.8333, 0.2241], ["C", 0.0, 0.3333, 0.2241], ["H", 0.1667, 0.6667, 0.2465], ["H", 0.3333, 0.0, 0.2465], ["H", 0.1667, 0.1667, 0.2465], ["H", 0.3333, 0.5, 0.2465], ["H", 0.5, 0.8333, 0.2465], ["H", 0.5, 0.3333, 0.2465], ["H", 0.6667, 0.6667, 0.2465], ["H", 0.8333, 0.0, 0.2465], ["H", 0.6667, 0.1667, 0.2465], ["H", 0.8333, 0.5, 0.2465], ["H", 0.0, 0.8333, 0.2465], ["H", 0.0, 0.3333, 0.2465], ["O", 0.1618, 0.9903, 0.6496], ["O", 0.8067, 0.4859, 0.917], ["O", 0.8404, 0.1896, 0.6093], ["Nb", 0.3318, 0.9838, 0.6343], ["O", 0.6786, 0.2876, 0.818], ["Nb", 0.1372, 0.1696, 0.6355], ["O", 0.0059, 0.8914, 0.9177], ["O", 0.4559, 0.3729, 0.7969], ["N", 0.8466, 0.1902, 0.9646], ["O", 0.2005, 0.456, 0.8643], ["O", 0.3252, 0.3023, 0.652], ["O", 0.9831, 0.164, 0.6572], ["Ti", 0.3852, 0.9569, 0.8487], ["O", 0.2057, 0.678, 0.9135], ["O", 0.3312, 0.1659, 0.6079], ["O", 0.3615, 0.5091, 0.7668], ["Ti", 0.6867, 0.5232, 0.9393], ["Ti", 0.5019, 0.6653, 0.6254], ["O", 0.599, 0.9375, 0.8128], ["O", 0.8391, 0.357, 0.6583], ["O", 0.1854, 0.827, 0.9655], ["O", 0.3848, 0.5124, 0.7017], ["N", 0.8177, 0.6713, 0.9636], ["O", 0.4928, 0.8451, 0.9204], ["O", 0.642, 0.9881, 0.6763], ["O", 0.6255, 0.4724, 0.6644], ["O", 0.4095, 0.331, 0.8524], ["O", 0.7129, 0.5575, 0.7991], ["Nb", 0.8446, 0.8523, 0.9417], ["O", 0.9928, 0.3624, 0.9108], ["O", 0.4984, 0.5, 0.6085], ["N", 0.6919, 0.5211, 0.8588], ["O", 0.9528, 0.6637, 0.6582], ["O", 0.5485, 0.034, 0.8688], ["Nb", 0.6016, 0.604, 0.696], ["O", 0.8494, 0.6934, 0.6083], ["O", 0.4765, 0.1616, 0.6522], ["O", 0.1933, 0.33, 0.9651], ["O", 0.6884, 0.8421, 0.9658], ["O", 0.5515, 0.9235, 0.7341], ["Nb", 0.457, 0.9116, 0.6969], ["O", 0.6754, 0.7704, 0.7663], ["O", 0.6509, 0.8168, 0.608], ["O", 0.632, 0.8322, 0.8696], ["N", 0.0926, 0.1405, 0.8631], ["O", 0.3461, 0.6627, 0.6086], ["Ti", 0.1835, 0.5262, 0.6965], ["O", 0.6633, 0.1618, 0.9196], ["Nb", 0.607, 0.1216, 0.795], ["O", 0.331, 0.4541, 0.9105], ["Nb", 0.5277, 0.7809, 0.8357], ["O", 0.4286, 0.059, 0.7087], ["O", 0.6776, 0.3335, 0.9649], ["O", 0.2414, 0.9682, 0.867], ["O", 0.4882, 0.0043, 0.9662], ["O", 0.7196, 0.6676, 0.9139], ["O", 0.1371, 0.4626, 0.6612], ["Nb", 0.8494, 0.5061, 0.686], ["O", 0.2338, 0.1842, 0.9089], ["N", 0.1421, 0.3041, 0.61], ["N", 0.5603, 0.1887, 0.7626], ["O", 0.7522, 0.0856, 0.7731], ["Nb", 0.8017, 0.9608, 0.6836], ["O", 0.7997, 0.9745, 0.9152], ["O", 0.9864, 0.9873, 0.9668], ["O", 0.3515, 0.9929, 0.9204], ["O", 0.1398, 0.3829, 0.7227], ["Nb", 0.7213, 0.9434, 0.747], ["O", 0.4677, 0.9894, 0.6072], ["Nb", 0.9702, 0.3397, 0.6359], ["O", 0.3165, 0.2196, 0.7323], ["O", 0.52, 0.6318, 0.8163], ["Nb", 0.6361, 0.965, 0.8988], ["Nb", 0.1088, 0.5235, 0.889], ["O", 0.1624, 0.8404, 0.6087], ["Nb", 0.855, 0.3265, 0.9419], ["N", 0.5523, 0.4758, 0.7371], ["Nb", 0.0879, 0.9831, 0.8822], ["Nb", 0.5943, 0.4091, 0.825], ["Nb", 0.5082, 0.3369, 0.6375], ["Nb", 0.2587, 0.3124, 0.874], ["O", 0.012, 0.5339, 0.7041], ["O", 0.4222, 0.0363, 0.8136], ["O", 0.5004, 0.485, 0.964], ["Ti", 0.3114, 0.8054, 0.9422], ["O", 0.985, 0.5697, 0.8713], ["O", 0.3462, 0.7673, 0.845], ["O", 0.6876, 0.3382, 0.708], ["O", 0.8667, 0.8671, 0.6593], ["O", 0.8756, 0.0509, 0.7193], ["O", 0.0134, 0.9997, 0.6086], ["Nb", 0.8328, 0.6213, 0.8831], ["Nb", 0.4923, 0.1466, 0.9376], ["O", 0.3138, 0.7227, 0.7055], ["O", 0.0051, 0.4845, 0.6086], ["Nb", 0.5187, 0.2506, 0.7296], ["O", 0.5089, 0.3288, 0.9244], ["N", 0.6793, 0.7957, 0.707], ["Ti", 0.9752, 0.8088, 0.6361], ["O", 0.3488, 0.173, 0.9653], ["O", 0.9344, 0.8113, 0.866], ["O", 0.64, 0.3422, 0.6086], ["O", 0.3351, 0.6835, 0.9658], ["Nb", 0.5649, 0.5596, 0.7753], ["O", 0.5354, 0.6663, 0.6613], ["Nb", 0.3267, 0.3336, 0.9379], ["O", 0.3538, 0.8711, 0.6604], ["O", 0.7887, 0.6208, 0.7047], ["O", 0.9837, 0.488, 0.9654], ["Nb", 0.3156, 0.3947, 0.7348]]}, "definitions": "The barrier for holes is the channel's valence edge less the insulator's, and that for electrons is the insulator's conduction edge less the channel's. By our own rule, the glass's valence edge passes over one filled level for every 20 anions, which in oxides usually puts it 0.2 to 0.7 eV under the highest, and with nitrogen can put it further. Its conduction edge passes over up to as many empty levels that are spread over fewer than ten atoms.", "run_times": ["r²SCAN and HSE06 on the channel's crystal (8 atoms): 8 s on 16 vCPUs (Intel Xeon).", "melt, quench and vibrations of the glass with PET-MAD, 6 runs (102 atoms): 1,437 to 2,042 s each on 4 vCPUs (AMD EPYC, Intel Xeon).", "r²SCAN relaxation of the glass in the DFT code, 6 runs (102 atoms): 473 to 756 s each on 16 vCPUs (AMD EPYC, Intel Xeon).", "levels of the glass in the DFT code, once with HSE06 and twice with dielectric-dependent PBE0, 6 runs (102 atoms): 294 to 626 s each on 16 vCPUs (AMD EPYC, Intel Xeon).", "melt and quench of the insulator on the channel with PET-MAD, 10 runs (278 atoms): 793 to 4,846 s each on 16 vCPUs (AMD EPYC, Intel Xeon).", "r²SCAN relaxation of the stack in the DFT code, 10 runs (374 atoms): 281 to 1,513 s each on 16 vCPUs (AMD EPYC, Intel Xeon)."]}